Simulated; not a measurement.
{"fragment": "WF4", "formula": "WF4", "face": "tetragonal WSi₂(112)", "about": "Part of a network of reactions for the thermal atomic layer deposition of WSi2 on itself. The slab was cut from the crystal at rev-vdW-DF2's lattice (a = 3.226, c = 7.858 Å), and is 8.4 Å thick, with its lowest 57% of atoms held and Si outermost. In rev-vdW-DF2 it had the lowest surface energy of 19 endings of 9 low-index faces that aren't polar, each in its smallest cell, at chemical potentials midway between those of the film's equilibria with its two neighbouring solids. In rev-vdW-DF2's tests of this slab with Cl, CO and an adatom, a finer k-mesh than the energies' moved an energy of adsorption by up to 0.005 eV (0.3%), a wider cell (where the site was the same) by 0.04 eV (2.4%), and more held layers by 0.09 eV (5.5%), where the percentages are of those energies' mean size. Its outer atoms shift off their symmetric places, in patterns that lie within 0.02 eV a cell of one another. The film is taken to be this form of the crystal, though it may grow in another, or be amorphous.", "method": "Plane-wave PAW DFT. rev-vdW-DF2 made the structures and vibrations, from starts that learned potentials proposed, and r²SCAN+rVV10, optB88-vdW and RPBE are single points on those structures. optB88-vdW is close kin to rev-vdW-DF2, so their agreement shows little, and RPBE has no dispersion, so it binds large fragments too weakly. A star marks what is adsorbed. Each fragment is alone in its cell on a clean face, where a film that grows is crowded and rough. Energies are electronic, with no zero-point energy unless they say so. The slab is W24Si60, with its lowest 48 atoms held, in a cell of 1.24 nm² by 25 Å, with a dipole correction. Its k-mesh is 2×2 shifted for structures and 3×3 for energies, which are extrapolated from a Gaussian smearing of 0.2 eV. Each energy had a search for lower electronic states. rev-vdW-DF2's also tested for a magnet, and the other methods have spin only where it found one. Free molecules and solids were relaxed in rev-vdW-DF2 too, in cells and meshes of their own, and each method has one cutoff for them and the slab. Atoms count as bonded within 1.22 times the sum of their covalent radii plus 0.1 Å, and hollows of different stacking aren't told apart. Wavenumbers are with the slab held still, so by the reduced mass the stretch of a bond to one of its atoms is too low, by up to about half where that atom is much the lighter.", "search": "The learned potential PET-MAD relaxed 112 starts, which were made by docking it at random sites. It then tried 96 changes to the lowest. Another learned potential relaxed 144 more starts. DFT relaxed 6 of the proposed structures.", "known_errors": ["Against 9 binding energies of H, O and small molecules on Ru, Rh and Ir, derived from measurements, the mean absolute error was 0.33 eV (29% of the mean size) in rev-vdW-DF2, 0.49 (43%) in r²SCAN+rVV10, 0.33 (29%) in optB88-vdW and 0.29 (25%) in RPBE. In rev-vdW-DF2, all of them were too strong. RPBE's error is mostly that of NH₃ and two alkanes, which it binds too weakly or not at all. In rev-vdW-DF2, 7 differences between them of over 0.2 eV (0.61 on average) were 25% off, and 100% had the right sign. So rev-vdW-DF2 missed our pass mark (0.2 eV and 25%, with differences under 50% off and 85% right in sign). Trends between faces are barely tested. No measured case had a halogen, a precursor or a large ligand, or was on Mo or a compound.", "In all 26 whole reactions that were checked against tabulated enthalpies (of metal halides, carbonyls and RuO₄), all four methods put the way from the gaseous precursor to the film too far uphill, by a mean 1.6 to 1.9 eV a molecule (47% to 57% of the mean size). Their spread doesn't show this error, and how it's shared among the steps is unknown.", "A random 75 early fragments were searched again, about three times as hard and from another seed. In rev-vdW-DF2 that found a state over 0.1 eV lower (3% of a mean formation energy) in 6 of them, by at most 0.8 eV. The larger ones among them had had about 50 to 65 starts on PET-MAD, where later ones have 112."], "first_starts_that_became_something_else_on_PET-MAD": {"WF3* + F*": 43, "WF2* + 2 F*": 4}, "adsorption_energy_eV": {"reaction": "WF4(g) → WF4*", "rev-vdW-DF2": -2.55, "r²SCAN+rVV10": -2.77, "optB88-vdW": -2.58, "RPBE": -1.76, "range": "1.01 eV, 42% of their mean size (0.22 eV without RPBE)", "signs": "agree"}, "formation_energy_eV": {"reaction": "W(solid) + 4 HF(g) → WF4* + 2 H2(g)", "rev-vdW-DF2": -2.25, "r²SCAN+rVV10": -2.49, "optB88-vdW": -2.68, "RPBE": -1.55, "range": "1.13 eV, 50% of their mean size (0.43 eV without RPBE)", "signs": "agree"}, "desorption": {"about": "Whole, by detailed balance with an ideal gas, assuming that every collision sticks with no barrier, on 15 sites a nm². It may react sooner. The adsorbate's atoms vibrate harmonically on a rigid slab, with imaginary modes and those under 50 cm⁻¹ raised to that, which understates the entropy of what is loosely bound.", "°C": [200, 300, 400], "rev-vdW-DF2_zero_point_change_on_adsorbing_eV": 0.01, "free_energy_of_adsorption_at_10_Pa_eV": {"rev-vdW-DF2": [-1.22, -0.96, -0.7], "r²SCAN+rVV10": [-1.45, -1.18, -0.92], "optB88-vdW": [-1.26, -0.99, -0.73], "RPBE": [-0.43, -0.17, 0.09]}, "log10_rate_constant_per_s": {"rev-vdW-DF2": [-9.3, -4.8, -1.6], "r²SCAN+rVV10": [-11.7, -6.7, -3.3], "optB88-vdW": [-9.7, -5.1, -1.8], "RPBE": [-0.9, 2.2, 4.3], "range": [10.8, 8.9, 7.6], "range_without_RPBE": [2.4, 1.9, 1.7]}}, "in_rev-vdW-DF2": {"bonded": "W to 2 Si; F to 1 Si", "bonds_to_the_slab_Å": {"W1–Si(s)": [2.52, 2.53], "F2–Si(s)": [1.76]}, "own_bonds_Å": {"W1–F2": 2.26, "W1–F3": 1.87, "W1–F4": 1.88, "W1–F5": 1.88}, "bader_charge_e": -0.82, "bader_charges_e": {"W1": 1.85, "F2": -0.84, "F3": -0.61, "F4": -0.6, "F5": -0.61}, "work_function_eV": {"clean": 4.63, "with_it": 4.92}, "largest_move_of_a_slab_atom_Å": 0.15, "wavenumbers_cm-1": "34 66 86 113 121 142 157 191 200 231 266 405 604 628 634", "poses_and_their_eV_above_it_on_the_structures_mesh": [["W to 2 Si; F to 1 Si", 0.0], ["W to 5 Si and 1 W; F to 1 Si (×2)", 0.18]], "structure_Å": "W1 0.00 0.00 1.86; F2 1.75 -1.41 1.65; F3 1.51 1.06 2.15; F4 -1.21 1.00 2.89; F5 -0.79 -1.58 2.52; Si(s) -0.31 -0.97 -0.44; Si(s) -0.83 1.51 0.01; Si(s) 2.35 -1.69 0.01"}, "doubts": ["Some of these results are doubtful; see the notes after them."], "notes_on_the_results": {"doubts": ["In DFT 4 of its 6 starts didn't stay whole, and the lowest of those became WF3* + F*, so this minimum may be a high and short-lived one, whose energy is no guide to how strongly the face binds it."]}, "run_times": ["a search for a fragment's poses with the learned potential PET-MAD (89 atoms): 769 s on 16 vCPUs (AMD EPYC).", "relaxations with a learned potential, and not DFT (89 atoms): 37 s on one shared H100.", "rev-vdW-DF2 relaxation of a slab, 7 runs (84 to 89 atoms): 26 to 341 s each on 16 vCPUs (AMD EPYC).", "rev-vdW-DF2 single point on a slab, with a search for lower electronic states, 3 runs (84 to 89 atoms): 16 to 244 s each on 16 vCPUs (AMD EPYC).", "r²SCAN+rVV10 single point on a slab, with a search for lower electronic states, 2 runs (84 to 89 atoms): 82 to 225 s each on 16 vCPUs (AMD EPYC).", "optB88-vdW single point on a slab, with a search for lower electronic states, 2 runs (84 to 89 atoms): 29 to 48 s each on 16 vCPUs (AMD EPYC).", "RPBE single point on a slab, with a search for lower electronic states, 2 runs (84 to 89 atoms): 19 to 44 s each on 16 vCPUs (AMD EPYC, Intel Xeon).", "rev-vdW-DF2 force constants of an adsorbate by finite differences in the DFT code (89 atoms): 481 s on 16 vCPUs (AMD EPYC)."]}